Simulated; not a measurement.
{"formula": "NdMoO4Br", "space_group": "P-1", "property": "point defect", "of": {"defect": "Nd vacancy", "site": ["Nd", "2i", 0.1428, 0.1256, 0.731]}, "method": {"name": "HSE06 supercell at one k-point, with the atoms held where r²SCAN left them after a search in PBEsol, and corrected for its size", "program": "VASP 6.6.1, with our DFT code for the band gap and the permittivities, and pydefect 0.10.1 for the correction"}, "notes": ["Only the nearest neighbours are listed, so longer bonds may be left out.", "The remaining notes are on the crystal's structure and ground state.", "Nd is calculated as trivalent, with its 4f electrons held in the core, so their moment and levels are left out. Its PAW file is pslibrary's, regenerated with an added f projector that was set by agreement with VASP.", "The gap in r²SCAN is usually too narrow, but the 4f levels that are left out, above all Pr's and Tb's, can really lie inside a wide gap, and make the real one narrower still."], "caution": "Some of these results are doubtful; see the notes after them.", "values": {"host_band_gap_eV": 3.06, "stable_charges": [1, -1, -2, -3], "transition_levels": [{"charges": "+1/-1", "above_valence_band_eV": 0.54, "below_conduction_band_eV": 2.52}, {"charges": "-1/-2", "above_valence_band_eV": 1.58, "below_conduction_band_eV": 1.49}, {"charges": "-2/-3", "above_valence_band_eV": 1.74, "below_conduction_band_eV": 1.32}]}, "structure": {"cell": {"a": 6.975, "b": 7.435, "c": 11.295, "alpha": 106.49, "beta": 106.85, "gamma": 92.25}, "sites": [["Nd", "2i", 0.1032, 0.3577, 0.2319], ["Nd", "2i", 0.1428, 0.1256, 0.731], ["Mo", "2i", 0.2343, 0.8191, 0.1341], ["Mo", "2i", 0.2745, 0.5895, 0.6314], ["O", "2i", 0.109, 0.021, 0.1794], ["O", "2i", 0.1246, 0.6628, 0.1994], ["O", "2i", 0.1635, 0.7932, 0.6972], ["O", "2i", 0.1761, 0.7326, 0.9652], ["O", "2i", 0.1815, 0.509, 0.4612], ["O", "2i", 0.19, 0.4295, 0.7025], ["O", "2i", 0.4629, 0.3683, 0.3218], ["O", "2i", 0.4957, 0.8685, 0.2066], ["Br", "2i", 0.2449, 0.0338, 0.4827], ["Br", "2i", 0.3056, 0.288, 0.0196]], "relaxed_in": "r²SCAN", "starting_structure": "a calculated one from the Materials Project"}, "ground_state": {"method": "r²SCAN", "program": "our DFT code", "energy_above_hull_meV_per_atom": 0, "magnetic_order_without_4f_moments": "none"}, "notes_on_the_results": {"notes": ["Charges from +1 to −3 were calculated, in a supercell of 56 atoms whose images lie 10.0 Å apart. There, at one mean-value k-point, away from Γ, VASP relaxed 54 defect structures with PBEsol, and then, with r²SCAN, the best at each charge that the defect held. A relaxation stops, often at its first step in the second functional, once it is predicted to gain under 4 meV more in the first or 8 meV in the second, and that gain is counted. One that runs out of steps may have up to 50 meV left. The size correction (after Kumagai and Oba) uses a static permittivity of 8.5 to 10.4 by axis. Of two sites it is on the one that is lowest at a charge of −3, by 0.36 eV in PBEsol. Its other charges were started only there, and on another site its levels may differ.", "VASP then ran HSE06 on five of the defect's structures and on the perfect cell, with the atoms held. Those are the states that were stable in r²SCAN or might become so, and the hybrid hasn't tested any other charge. The valence-band top is the perfect cell's highest level, moved by r²SCAN's step from its k-point to the true top, and the gap of 3.1 eV is HSE06's by our DFT code. The 4f electrons of Nd are held in the core, so any band edge, level or trapping that they would bring is left out.", "As the Fermi level rises through the gap, the defect's charge goes from +1 to −1, then −2, then −3. (+1/−1) lies 0.54 eV above the valence-band top and 2.52 eV below the conduction-band bottom. It takes more than one electron at once (negative U), and there the charge 0 lies 0.31 eV higher. (−1/−2) lies 1.58 eV above the valence-band top and 1.49 eV below the conduction-band bottom. (−2/−3) lies 1.74 eV above the valence-band top and 1.32 eV below the conduction-band bottom.", "Counting from the valence-band top, the study from r²SCAN's energies, in the same gap, has (+1/−1) at 0.44 eV; (−1/−2) at 1.41 eV; (−2/−3) at 1.63 eV.", "At a charge of −3, one Br atom nearby moves 1.1 Å away from the site, and then has 1 Mo at 2.99 Å, 7 O at 3.01 to 3.48 Å, 2 Nd at 3.03 to 3.55 Å and 1 Br at 3.61 Å, while one other Br atom moves 0.8 Å. At a charge of −2, with one unpaired electron and 91% of the atoms' spin on two Br, its 5 nearest O (at first 2.39 to 2.64 Å away) move by 0.1 to 0.4 Å outwards. At a charge of −1, one Br atom nearby moves 1.5 Å towards the site, and then has 1 Br at 2.51 Å and 1 Nd at 2.98 Å, while one other Br atom moves 0.8 Å, and 3 atoms have between them formed 2 Br–Br bonds of 2.51 to 2.65 Å. At a charge of +1, one Br atom nearby moves 1.8 Å, and then has 1 Br at 2.47 Å and 1 Nd at 3.00 Å, while 2 other Br atoms move 0.9 to 1.0 Å, and 5 atoms have between them formed 1 Br–O bond of 1.88 Å and 2 Br–Br bonds of 2.47 to 2.68 Å.", "At a charge of +1 and −1 at least one starting structure didn't settle, or rearranged the whole cell, and is left out. At a charge of −1 or above, the vacancy's holes can bond the anions around it in many ways. So further starting structures brought those anions together, or moved one towards the empty site. The most promising new structures, if any, were also relaxed in r²SCAN, and count where it finds them clearly lower. A still lower one isn't ruled out.", "The charge −2 is stable by only 0.08 eV, which is within this method's error, so it may not be stable at all. In such a compound of Mo, HSE06's gap may be too wide as well as too narrow, and the levels' depths err with it.", "Another form of this crystal is 2 meV per atom lower, so this one may be unstable to a distortion that this supercell can't hold."], "on_the_method": {"known_error": "This sort of defect wasn't checked systematically, but donors' levels deeper than 0.1 eV were 0.3 eV from measured ones on average, and anion vacancies' 0.5 eV."}}, "run_times": {"this_property": ["Our DFT code, r²SCAN single point (28 atoms, 24 k-points): 8 s on 16 vCPUs (AMD EPYC).", "Our DFT code, HSE06 single point with band energies (28 atoms, 24 k-points, bands at 3 k-points): 5.3 min on 32 vCPUs (Intel Xeon).", "Our DFT code, r²SCAN single point with band energies (28 atoms, 48 k-points, bands at 4 k-points): 14 s on 16 vCPUs (AMD EPYC).", "Our DFT code, r²SCAN DFPT Γ-point phonons, permittivity and Born charges with their ground state (28 atoms, 36 k-points, 144-point k-mesh for the field's response in a reduced basis): 98 min on 16 vCPUs (AMD EPYC).", "pydefect, finite-size charge corrections, 60 runs: 2 to 3 s each on 4 vCPUs, summing to 2.0 min.", "Its runs, timed or not, include those on the perfect crystal, and the semilocal search for the defect's structures."]}}